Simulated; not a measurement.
{"material": "P6₃/mmc V₂AlC(0001) on Pnnm NiSb₂(010)", "family": "joints between two conductors", "design": {"substrate": "NiSb2", "film": "V2AlC", "fit": 1}, "method": "One abrupt interface between two stoichiometric slabs in vacuum, at 0 K, with the film strained to the substrate. Indices are on the axes of each space group's standard setting. Each crystal was relaxed beforehand in r²SCAN+rVV10 in VASP. The learned potential PET-MAD ranked its faces and endings, and with D3 chose the arrangement, and but for magnetic metals and some other magnets set the film's thinning and inner displacements and each slab's far face, which DFT holds as they are. r²SCAN+rVV10 in our DFT code (PAW, 480 eV, dipole correction) relaxed up to 6 Å on each side of the interface, and the same atoms of each slab alone, for up to three pairs of endings. The values are those of the pair with the highest work of separation less the cost of its two cuts, which is the potential's less what the bare slabs gain in DFT.", "check_against_measurements": {"summary": "The works were compared with published values for 30 pairs. The 6 pairs of solid elements, whose values rest on estimated surface energies, were 0.27 J/m² off (root mean square), but the 24 of a metal on a carbide, nitride or boride, mostly measured as liquid drops and then raised by 28% (the median by which the solid metals' calculated surface energies exceed their liquids' measured surface tensions), were 1.3 J/m² too high on average, and their differences hardly beat predicting none (1.15 against 1.26 J/m²). The work functions of 41 faces, nearly all of elements, were 0.31 eV off, and 0.11 eV too low on average. Works between other compounds, and the distance, are unchecked. About a fifth of the library was added after this comparison: most of its magnets, ordered alloys and semimetals, every crystal of over 24 atoms, and those with Pr, Nd or a noble gas.", "properties": {"work of separation": {"bar": "missed, with an error in a change of 1.18 J/m², against a bar of 0.45 and 1.44 for predicting no change", "least_change_taken_as_resolved": "1.45 J/m²"}, "contact potential": {"bar": "missed, with an error in a change of 0.41 eV, against a bar of 0.30 and 0.82 for predicting no change", "least_change_taken_as_resolved": "0.45 eV"}}}, "warnings": ["Nothing tests how far the two crystals would react in time, or whether this interface could be grown. Other faces, endings or oxygen contents can give very different values."], "substrate": {"formula": "NiSb2", "space_group": "Pnnm", "lattice_lengths_A": [5.172, 6.294, 3.848], "face": "(010)", "cells_in_the_ending": 1, "outer_planes_before_relaxing": "Sb, Ni at 0.9 Å, Sb at 1.8 Å", "on_the_relaxed_bare_face": "each element's outermost atom lies at a depth of 0.0 Å for Sb and 1.1 Å for Ni", "bare_work_function_eV": 4.69}, "film": {"formula": "V2AlC", "space_group": "P6_3/mmc", "lattice_lengths_A": [2.88, 2.88, 13.097], "face": "(0001)", "cells_in_the_ending": 1, "outer_planes_before_relaxing": "V, C at 1.1 Å, V at 2.3 Å", "on_the_relaxed_bare_face": "each element's outermost atom lies at a depth of 0.0 Å for V, 1.0 Å for C and 4.3 Å for Al", "note": "The lattice lengths are the unstrained crystal's, and the bare levels the strained film's.", "bare_work_function_eV": 4.84}, "fit": "8 cells of V₂AlC(0001) on 3 of NiSb₂(010), with [1-100] along [100], in 59.7 Å² and 100 atoms; the film is strained by +3.7% and +0.2% in the plane and −1.2% along its normal", "values": {"work_of_separation_J_per_m2": 2.81, "shortest_distance_across_A": 2.51, "contact_potential_eV": 0.15}, "standard_errors": {}, "definitions": {"work_of_separation_J_per_m2": "The energy to part the interface into two relaxed slabs, with the film still strained.", "shortest_distance_across_A": "The shortest distance between an atom of the substrate and one of the film.", "contact_potential_eV": "The film's work function less the substrate's, on the bare faces that join."}, "search": ["the learned potential PET-MAD, with D3's dispersion, relaxed 32 placings of 2 pairs of endings, and has a work of separation of 3.21 J/m² for this one", "NiSb₂ ends, before relaxing and in one cell of its face, in Sb, Ni at 0.9 Å, Sb at 1.8 Å", "V₂AlC ends, before relaxing and in one cell of its face, in V, C at 1.1 Å, V at 2.3 Å"], "other_endings": ["in the same DFT with V₂AlC ending in Al, V at 2.1 Å, which ranks 1.03 J/m² behind: contact potential −0.45 eV and work of separation 1.74 J/m², with a bare work function of 4.24 eV for V₂AlC and Al–Sb nearest across (its joined cell's furthest atom, of Al, moved 0.16 Å)"], "bonding": "shortest distance across 2.51 Å (V–Sb, the film's atom first); contacts within 1.17 times their covalent radii and 0.7 Å of both atoms' shortest: V–Sb 15.1 per nm² at 2.51–3.03 Å, V–Ni 8.4 per nm² at 2.96–3.20 Å", "structure": {"cell_A": [[0.0, 5.172, 0.0], [-11.544, 0.0, 0.0], [0.0, 0.0, 38.4]], "symbols": "Sb Ni Sb Sb Ni Sb Sb Ni Sb Sb Ni Sb Sb Ni Sb Sb Ni Sb Sb Ni Sb Sb Ni Sb Sb Ni Sb Sb Ni Sb Sb Ni Sb Sb Ni Sb Al V C V Al V C V Al V C V Al V C V Al V C V Al V C V Al V C V Al V C V Al V C V Al V C V Al V C V Al V C V Al V C V Al V C V Al V C V Al V C V", "substrate_atoms": 36, "positions_from_the_learned_potential_A": [[-7.7, 3.72, 7.21], [-5.77, 2.54, 8.32], [-7.7, 0.97, 8.84], [-5.77, 3.74, 10.44], [-7.7, 0.01, 11.28], [-5.77, 1.45, 12.16], [-7.7, 4.06, 13.57], [-5.79, 2.6, 14.45], [-7.69, 1.16, 15.38], [-5.81, 3.87, 16.7], [-7.69, 0.1, 17.83], [-5.51, 1.57, 18.26], [-3.85, 3.72, 7.21], [-1.93, 2.54, 8.32], [-3.85, 0.97, 8.84], [-1.92, 3.74, 10.44], [-3.85, 0.01, 11.28], [-1.92, 1.45, 12.16], [-3.86, 4.01, 13.51], [-1.92, 2.56, 14.4], [-3.86, 1.12, 15.23], [-1.92, 3.72, 16.63], [-3.8, 5.11, 17.51], [-1.92, 1.4, 18.22], [-0.0, 3.72, 7.21], [-9.62, 2.54, 8.32], [-0.0, 0.97, 8.84], [-9.62, 3.74, 10.44], [-0.0, 0.01, 11.28], [-9.62, 1.45, 12.16], [-11.53, 4.01, 13.52], [-9.6, 2.6, 14.45], [-11.53, 1.12, 15.24], [-9.57, 3.87, 16.71], [-0.04, 5.11, 17.51], [-9.87, 1.56, 18.26], [-3.35, 4.21, 31.19], [-4.8, 3.34, 29.0], [-3.36, 2.47, 27.9], [-3.35, 4.19, 26.8], [-4.8, 3.31, 24.66], [-3.33, 4.21, 22.47], [-3.36, 2.5, 21.32], [-4.85, 3.37, 20.31], [-6.24, 4.21, 31.19], [-7.68, 3.34, 29.0], [-6.24, 2.47, 27.9], [-6.24, 4.19, 26.8], [-7.68, 3.31, 24.66], [-6.21, 4.17, 22.57], [-6.25, 2.48, 21.46], [-7.68, 3.37, 20.35], [-4.8, 1.62, 31.19], [-6.24, 0.75, 29.0], [-4.8, 5.06, 27.9], [-4.8, 1.61, 26.8], [-6.24, 0.73, 24.66], [-4.76, 1.63, 22.51], [-4.82, 5.07, 21.44], [-6.34, 0.71, 20.47], [-9.13, 4.21, 31.19], [-10.57, 3.34, 29.0], [-9.13, 2.47, 27.9], [-9.13, 4.19, 26.8], [-10.57, 3.31, 24.66], [-9.16, 4.17, 22.57], [-9.12, 2.48, 21.45], [-10.51, 3.37, 20.31], [-7.68, 1.62, 31.19], [-9.13, 0.75, 29.0], [-7.68, 5.06, 27.9], [-7.68, 1.61, 26.8], [-9.13, 0.73, 24.66], [-7.68, 1.61, 22.58], [-7.68, 4.99, 21.57], [-9.03, 0.71, 20.47], [-0.47, 4.21, 31.19], [-1.91, 3.34, 29.0], [-0.47, 2.47, 27.9], [-0.47, 4.19, 26.8], [-1.91, 3.31, 24.66], [-0.49, 4.2, 22.47], [-0.46, 2.5, 21.31], [-1.91, 3.38, 20.23], [-10.57, 1.62, 31.19], [-0.47, 0.75, 29.0], [-10.57, 5.06, 27.9], [-10.57, 1.61, 26.8], [-0.47, 0.73, 24.66], [-10.6, 1.63, 22.51], [-10.55, 5.07, 21.44], [-0.39, 0.76, 20.29], [-1.91, 1.62, 31.19], [-3.35, 0.75, 29.0], [-1.91, 5.06, 27.9], [-1.91, 1.61, 26.8], [-3.35, 0.73, 24.66], [-1.91, 1.62, 22.44], [-1.91, 5.09, 21.32], [-3.44, 0.76, 20.29]], "relaxed_positions_A": [[-7.7, 3.72, 7.21], [-5.77, 2.54, 8.32], [-7.7, 0.97, 8.84], [-5.77, 3.74, 10.44], [-7.7, 0.01, 11.28], [-5.77, 1.45, 12.16], [-7.69, 4.09, 13.59], [-5.79, 2.63, 14.43], [-7.69, 1.2, 15.4], [-5.82, 3.86, 16.73], [-7.69, 0.1, 17.86], [-5.51, 1.56, 18.31], [-3.85, 3.72, 7.21], [-1.93, 2.54, 8.32], [-3.85, 0.97, 8.84], [-1.92, 3.74, 10.44], [-3.85, 0.01, 11.28], [-1.92, 1.45, 12.16], [-3.86, 4.04, 13.53], [-1.92, 2.6, 14.37], [-3.86, 1.17, 15.25], [-1.92, 3.73, 16.62], [-3.8, 5.14, 17.5], [-1.92, 1.42, 18.27], [-0.0, 3.72, 7.21], [-9.62, 2.54, 8.32], [-0.0, 0.97, 8.84], [-9.62, 3.74, 10.44], [-0.0, 0.01, 11.28], [-9.62, 1.45, 12.16], [-11.53, 4.04, 13.53], [-9.6, 2.63, 14.43], [-11.53, 1.17, 15.25], [-9.56, 3.86, 16.73], [-0.04, 5.14, 17.5], [-9.88, 1.56, 18.31], [-3.36, 4.17, 31.23], [-4.8, 3.3, 29.04], [-3.36, 2.44, 27.94], [-3.36, 4.16, 26.84], [-4.8, 3.28, 24.7], [-3.34, 4.17, 22.52], [-3.36, 2.46, 21.38], [-4.83, 3.35, 20.37], [-6.24, 4.17, 31.23], [-7.69, 3.3, 29.04], [-6.24, 2.44, 27.94], [-6.24, 4.16, 26.84], [-7.69, 3.28, 24.7], [-6.22, 4.14, 22.61], [-6.25, 2.45, 21.48], [-7.69, 3.35, 20.41], [-4.8, 1.59, 31.23], [-6.24, 0.71, 29.04], [-4.8, 5.02, 27.94], [-4.8, 1.57, 26.84], [-6.24, 0.69, 24.7], [-4.77, 1.59, 22.55], [-4.83, 5.04, 21.47], [-6.35, 0.68, 20.5], [-9.13, 4.17, 31.23], [-10.57, 3.3, 29.04], [-9.13, 2.44, 27.94], [-9.13, 4.16, 26.84], [-10.57, 3.28, 24.7], [-9.16, 4.14, 22.61], [-9.12, 2.45, 21.48], [-10.54, 3.35, 20.37], [-7.69, 1.59, 31.23], [-9.13, 0.71, 29.04], [-7.69, 5.02, 27.94], [-7.69, 1.57, 26.84], [-9.13, 0.69, 24.7], [-7.69, 1.59, 22.61], [-7.69, 4.95, 21.61], [-9.02, 0.68, 20.5], [-0.47, 4.17, 31.23], [-1.91, 3.3, 29.04], [-0.47, 2.44, 27.94], [-0.47, 4.16, 26.84], [-1.91, 3.28, 24.7], [-0.49, 4.17, 22.52], [-0.46, 2.46, 21.38], [-1.91, 3.34, 20.33], [-10.57, 1.59, 31.23], [-0.47, 0.71, 29.04], [-10.57, 5.02, 27.94], [-10.57, 1.57, 26.84], [-0.47, 0.69, 24.7], [-10.6, 1.59, 22.55], [-10.54, 5.04, 21.47], [-0.41, 0.71, 20.33], [-1.91, 1.59, 31.23], [-3.36, 0.71, 29.04], [-1.92, 5.02, 27.94], [-1.91, 1.57, 26.84], [-3.36, 0.69, 24.7], [-1.91, 1.59, 22.49], [-1.91, 5.06, 21.39], [-3.42, 0.71, 20.33]], "largest_force_eV_per_A": 0.021}, "run_times": ["structure search with the learned potential PET-MAD and D3 (100 atoms): 126 s on 16 vCPUs (AMD EPYC).", "r²SCAN+rVV10 relaxation of a slab in our DFT code, 5 runs (36 to 100 atoms): 23 to 308 s each on 16 vCPUs (AMD EPYC, Intel Xeon).", "r²SCAN+rVV10 single point of a slab in our DFT code, 5 runs (36 to 100 atoms): 26 to 159 s each on 16 vCPUs (AMD EPYC)."]}